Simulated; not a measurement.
{"formula": "Ga3Sn(BO3)4", "space_group": "R32", "property": "relaxed structure and formation energy", "method": {"name": "r²SCAN", "program": "dft", "known_error": "On oxides and halides in our tests, it missed measured formation enthalpies by 0.07 eV per atom and volumes by 1% on average. Its competing phases and elements may have used any of our builds. Put on one zero, their energies agreed within 0.13 meV per atom in nine of ten, but about one magnetic run in fifty ended in another state."}, "notes": ["A learned potential took the relaxation's first steps, and DFT finished it. No distortion of lower symmetry was looked for, except any that an order of spins or orbitals brings, so the crystal may be unstable against one.", "The values with spin–orbit coupling rest on a further run, with no atom moved and the spins started along c. All the others leave it out.", "The hull is built from a list of measured and predicted phases of these elements, in the same method. Most of those were relaxed by a learned potential and then loosely by DFT, which in a few left the potential's cell as it was.", "A label such as B1 counts that element's sites, in the structure's order.", "Our list of phases has no other structure of this formula, so none was compared.", "A non-collinear magnetic order, of which none was calculated, may be lower.", "Its gap is called direct or indirect in the zone of the magnetic cell, which is twice as large as the crystal's primitive cell and folds its bands.", "r²SCAN can choose the wrong magnetic order, or give one to a crystal that really has none."], "caution": "Some of these results are doubtful; see the notes after them.", "values": {"formation_energy_eV_per_atom": -2.215, "energy_above_hull_meV_per_atom": 75, "cohesive_energy_eV_per_atom": 5.75, "band_gap_eV": 0.25, "gap_is_direct": false, "least_direct_gap_eV": 0.58, "density_g_per_cm3": 4.88, "volume_Å3_per_atom": 9.57, "magnetic_order": "antiferromagnetic", "kind_of_order_is_decided_in_this_method": true, "net_moment_μB_per_formula_unit": 0.0, "formation_energy_with_spin_orbit_eV_per_atom": -2.213, "band_gap_with_spin_orbit_eV": 0.25, "dimensions_of_bonding": 3, "is_polar": false, "nearest_neighbours_Å": {"B–O": 1.37, "Ga–O": 1.94, "Sn–O": 2.33}, "neighbours": {"Ga": "6 O (2 at 1.94, 2 at 1.98 and 2 at 1.99 Å) [GaO₆ octahedron, angles 77 to 100°]", "Sn": "6 O at 2.33 Å [distorted SnO₆ trigonal prism]", "B1 and B2": "3 O at 1.37 to 1.38 Å", "O1 and O2": "1 B at 1.37 to 1.38 Å and 2 Ga at 1.98 to 1.99 Å", "O3": "1 B at 1.38 Å, 1 Ga at 1.94 Å (B–O–Ga 132°) and 1 Sn at 2.33 Å"}, "shortest_distances_of_other_pairs_Å": {"Ga–Ga": 3.1, "Ga–Sn": 3.71}, "lowest_mixture_of_other_formulas": [{"formula": "GaBO3", "space_group": "R-3c", "share_of_atoms": 0.75, "formation_energy_eV_per_atom": -2.343, "structure_is_from": "the Materials Project"}, {"formula": "Sn3B4O9", "space_group": "P2_1/c", "share_of_atoms": 0.1, "formation_energy_eV_per_atom": -2.142, "structure_is_from": "OQMD"}, {"formula": "SnO2", "space_group": "P4_2/mnm", "share_of_atoms": 0.075, "formation_energy_eV_per_atom": -1.869, "structure_is_from": "the Materials Project"}, {"formula": "SnB4O7", "space_group": "Pmn2_1", "share_of_atoms": 0.075, "formation_energy_eV_per_atom": -2.366, "structure_is_from": "the Materials Project"}], "energy_above_that_mixture_meV_per_atom": 75}, "structure": {"cell": {"a": 9.467, "c": 7.398}, "sites": [["Ga", "9d", 0.552, 0, 0], ["Sn", "3a", 0, 0, 0], ["B", "3b", 0, 0, 0.5], ["B", "9e", 0.4482, 0, 0.5], ["O", "9e", 0.5925, 0, 0.5], ["O", "9e", 0.8545, 0, 0.5], ["O", "18f", 0.0275, 0.2137, 0.1817]], "relaxed_in": "r²SCAN", "before_relaxation": {"source": "a calculated one from the Alexandria database", "space_group": "R32", "cell": {"a": 9.575, "c": 7.518}, "sites": [["Ga", "9d", 0.5512, 0, 0], ["Sn", "3a", 0, 0, 0], ["B", "3b", 0, 0, 0.5], ["B", "9e", 0.4489, 0, 0.5], ["O", "9e", 0.5928, 0, 0.5], ["O", "9e", 0.8551, 0, 0.5], ["O", "18f", 0.0265, 0.2136, 0.1813]]}}, "notes_on_the_results": {"notes": ["Through its 6 O, Ga shares edges with 2 Ga, and corners with 2 Sn and 6 B. Through its 6 O, Sn shares corners with 6 Ga and 6 B. Through its 3 O, B1 shares corners with 6 Ga. Through its 3 O, B2 shares corners with 4 Ga and 2 Sn.", "The formation energy is relative to α-Ga, grey Sn, α-rhombohedral B and O₂ molecules.", "In r²SCAN, a gap as narrow as this crystal's is often half the real one, or less.", "By the formula's charges, its Sn has a partly filled s shell, so in the real crystal those ions may split into two valences, and have no moments. In our tests the lowest forms of BaBiO₃, SrBiO₃ and BiO₂ had two Bi sites and no moments."]}, "run_times": {"relaxation_and_ground_state": ["The learned potential PET-MAD, first guess at the structure, which DFT may not use (20 atoms): 12 s on 4 vCPUs (Intel Xeon).", "r²SCAN single point, 4 runs (20 atoms): from 9 s (100 k-points, light settings) to 15 s (128 k-points, spin-polarised, light settings) on 4 vCPUs (AMD EPYC), summing to 54 s.", "r²SCAN single point, 7 runs (spin-polarised): from 10 s (40 atoms, 50 k-points, light settings) to 51 s (40 atoms, 320 k-points) on 16 vCPUs (AMD EPYC), summing to 2.7 min.", "r²SCAN relaxation (20 atoms, 208 k-points, spin-polarised, 6 steps): 22 s on 16 vCPUs (AMD EPYC).", "r²SCAN single point with band energies, 3 runs (40 atoms, spin-polarised): from 16 s (50 k-points, bands at 8 k-points) to 62 s (320 k-points, bands at 51 k-points) on 16 vCPUs (AMD EPYC), summing to 2.2 min.", "r²SCAN+SOC single point with band energies (40 atoms, 50 k-points, bands at 8 k-points): 39 s on 16 vCPUs (AMD EPYC).", "Together these used 99 vCPU-minutes."]}}